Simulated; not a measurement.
{"what": "the Al 2p and O 1s XPS lines at a defect", "defect": "a vacancy of O", "place": "5.8 Å into the amorphous Al₂O₃ from interface 2, the lower cation-terminated (001) face of In₀.₅Ga₀.₅As under Al₂O₃", "stack": "Al₂O₃ on cation-terminated In₀.₅Ga₀.₅As(001)", "series": ["XPS lines: the O vacancy in a stack of Al₂O₃ on cation-terminated In₀.₅Ga₀.₅As(001), by its depth at interface 2, the lower cation-terminated (001) face of In₀.₅Ga₀.₅As under Al₂O₃"], "model": "The clean cell has 262 atoms and is 11.8 × 11.7 Å in the plane. It repeats 19 Å of In₀.₅Ga₀.₅As and 13 Å of amorphous Al₂O₃, with no vacuum. The cell is a periodic stack of 19 Å of In₀.₅Ga₀.₅As(001), at its own r²SCAN lattice in the plane, and 13 Å of amorphous Al₂O₃, of about 3.2 g/cm³. The alloy is ordered, with In and Ga in alternate planes that are normal to the interface. The channel's two faces have 19 In–O, 14 Ga–O and 2 Ga–H bonds. The film has just enough oxygen to close every shell. The learned potentials NEP89 and PET-MAD melted the film and cooled it over about 140 ps, with restraints that kept the faces' chosen bonds, the layers and a small dipole, and kept it from crystallising. It was chosen from several such quenches for a clean gap and a weak field in the channel, in r²SCAN. r²SCAN made and undid 12 defects in it, to let it settle, and relaxed its atoms and its period. A real interface has many local structures, and this is only one model. The disorder of so small a cell leaves a built-in field of about 0.5 V/nm in the film, in HSE06, which shifts its levels with depth.", "method": "XPS binding energies by ΔSCF in VASP 6.6.1, with plane waves to 420 eV and PAW potentials, in the screened hybrid HSE06, the meta-GGA r²SCAN and the GGA PBEsol, each self-consistent. A binding energy is the total energy with one core electron taken from one atom, less the ground state's, with the atoms held. The valence electrons relax about the hole. The hole is spherical and has no spin, and the other core electrons are frozen, so there are no multiplets, spin–orbit splittings, satellites or widths. The structures were relaxed beforehand in our DFT code's HSE06. The runs have the one k-point (¼, ¼, ¼). The electron leaves the cell, and the hole's periodic images are removed by this study's own solution of Komsa and Pasquarello's model, with the layers' calculated optical permittivities. That leaves a lone hole at its nearest interface, with the thick layer on each side going on for ever, and with any layer of under 8.5 Å between them as it is. No layer has free carriers. The defect has the lowest form that a search found near its site, from starts that were built by rule or proposed by learned potentials. It's named as it was built, and its bonds show what it became. Only a few of the added and near atoms have a hole. Most near ones were picked for a bond to an added atom or for the largest change of their potential in our DFT code, so they aren't typical. Each charge has the spin that a search for lower electronic states found in our DFT code, and keeps it with the hole. Of the charges that stayed at the defect, those given are up to three that HSE06 has lowest as the Fermi level crosses the gap of In₀.₅Ga₀.₅As, with the one at its top, and the neutral one of a bare O vacancy. None under −4 was tried, and those over +4 only for some impurities and added protons. The defect's own images are removed by that model too, with static permittivities, and its cell is lined up with the clean stack at the far atoms. The PAW files are Al_GW, As_GW, Ga_d, H, In_d and O. VASP's warning from BRMIX comes once, as a charged cell's run starts from neutral atoms' densities, and is harmless there. Where mixing didn't settle, a run went on by direct minimisation, and any error from FEXCP is that first try's.", "known_errors": "Against measurements, this study's HSE06 values (r²SCAN's at metals) were off on average by 0.32 eV (28.4%) in 55 shifts of atoms at interfaces or defects (with the right sign in 50 of the 51 of 0.3 eV or more), 0.33 eV (12.1%) in 16 shifts between layers (with the right sign in 16 of the 16 of 0.3 eV or more) and 0.42 eV (42% of a typical shift of 1 eV) in 38 lines counted from another element's or from a metal's Fermi level. Our marks are 25% with nine right signs in ten for each of the first two groups, and 0.5 eV for the third. By those, the first misses. Without GeO₂'s values, whose miss led us to change Ge's PAW file, the first group was 0.29 eV (26.6%) off, and the first misses. 49 more measured values have no calculated one. A measured peak's assignment to a bonding is itself often inferred, and some were measured on another shell, as Ga's and Ge's 3d. Of the shifts in the first two groups, O's 12 were 0.50 eV (32.1%) off. As a test of the frozen core, HSE06's shifts between gas molecules were set against all-electron ΔSCF in PySCF: Al 2p was, on average over 2 shifts, 0.15 eV (12%) off; O 1s was, on average over 15 shifts, 0.02 eV (1%) off. In r²SCAN, a cell of twice the area moved six shifts in three clean stacks by up to 0.04 eV (4% of a shift of 1 eV), and a 4 × 4 mesh of k-points by up to 0.01. A shift between two layers includes this model's interface dipole. Its error can only be judged from the band offsets, which have the functional's own error too. In our DFT code's HSE06 its barrier for holes from In₀.₅Ga₀.₅As into amorphous Al₂O₃, as a mean over its interfaces, is 0.50 eV (19%) under one laboratory's measurement. Over this study's defects the size checks average 0.02, 0.03 and 0.07 eV at charges 0, ±1 and ±2 (about 9, 3 and 6% of the initial-state changes), though far-reaching forms have none. At ±3 and ±4, where few have one, the correction for the defect's images averages 0.4 eV (25%). No higher charge has one, so those are the least sure. ", "notes": ["With the defect in charge +2, Al222 lies 1.7 Å from its own site in the clean stack.", "In charge 0, O243 lies between the defect and its periodic image. "], "conventions": "A shift is positive where the binding energy is higher, and counts from a layer's mean line in the clean stack: Al 2p and O 1s from that of the amorphous Al₂O₃. A mean line is that of the layer's regular inner atoms, with their mean initial state and the mean screening of up to three of them. A shift's initial-state part is that of the core's Kohn–Sham level in the ground state, and its final-state part is the rest, which comes from how the hole is screened. Each binding energy is calculated as a difference from the same line in a gas, and put on an absolute scale by the measured Al 2p at 79.33 eV in Al(C₅H₇O₂)₃ (as given in Schaaf, Lawrence Berkeley Laboratory preprint LBL-4176, 1975, on an old scale that is probably about 0.2 eV low) and O 1s at 539.9 eV in H₂O (as given in Huang, J. Chem. Theory Comput., 20, 7990, 2024). A shift uses no measured value. The valence edge of In₀.₅Ga₀.₅As is its bulk's, at the layer's middle in the clean stack, in each functional's own bands, and a crystal's includes spin–orbit coupling. Its distance from this cell's last filled level is our DFT code's, with r²SCAN's for PBEsol. A measurement from the Fermi level is higher by that level's height over the edge. An IAO charge is an atom's charge in our DFT code's intrinsic atomic orbitals, in HSE06, without the hole. Atoms keep their numbers in the clean stack. A depth counts from the plane that divides two layers, which an interface's own atoms can lie on either side of. Interface 1 is the upper cation-terminated (001) face of In₀.₅Ga₀.₅As under Al₂O₃. Interface 2 is the lower cation-terminated (001) face of In₀.₅Ga₀.₅As under Al₂O₃. Added atoms follow the last. A change is an atom's binding energy with the defect, less its own in the clean stack. Places in Å count from the defect's centre, with z across the layers. A size check is what a cell of twice the area, relaxed again, would add to a line's initial-state part, going by the potential at that atom in our DFT code's HSE06. The values don't include it.", "mean_lines_of_the_clean_stack": [{"line": "Al 2p", "layer": "amorphous Al₂O₃", "inner_atoms": 35, "of_which_a_hole_counts_in_the_mean": 3, "shift_eV": "the zero", "Al 2p binding energy from the valence edge of In₀.₅Ga₀.₅As, eV": {"HSE06": 74.05, "r²SCAN": 74.25, "PBEsol": 74.39}, "standard_deviation_of_their_initial_state_shifts_in_PBEsol_eV": 0.31, "slope_of_the_layer's_initial_state_shifts_along_z_in_PBEsol_eV_per_nm": -0.34, "part of the line that is screening by the other layers, in the continuum model, eV": -0.18}, {"line": "O 1s", "layer": "amorphous Al₂O₃", "inner_atoms": 50, "of_which_a_hole_counts_in_the_mean": 3, "shift_eV": "the zero", "O 1s binding energy from the valence edge of In₀.₅Ga₀.₅As, eV": {"HSE06": 530.66, "r²SCAN": 530.93, "PBEsol": 531.13}, "standard_deviation_of_their_initial_state_shifts_in_PBEsol_eV": 0.35, "slope_of_the_layer's_initial_state_shifts_along_z_in_PBEsol_eV_per_nm": -0.34, "part of the line that is screening by the other layers, in the continuum model, eV": -0.15}], "the_same_atoms_in_the_clean_stack": [{"atom": "Al222", "place": "5.3 Å into the amorphous Al₂O₃ from interface 2", "bonds_angstrom": {"O198": 1.751, "O255": 1.767, "O230": 1.777, "O215": 1.807}, "iao_charge": 1.36, "Al 2p shift, eV": {"HSE06": -0.26, "r²SCAN": -0.26}, "parts_of_PBEsol's_shift_eV": {"initial_state": -0.31, "final_state": 0.09}}, {"atom": "O243", "place": "5.2 Å into the amorphous Al₂O₃ from interface 2", "bonds_angstrom": {"Al199": 1.821, "Al244": 1.827, "Al142": 1.891}, "bond_angles_degrees": [93, 113, 150], "iao_charge": -0.89, "O 1s shift, eV": {"r²SCAN": -0.21}, "parts_of_PBEsol's_shift_eV": {"initial_state": -0.02, "final_state": -0.21}}, {"atom": "O254", "place": "2.8 Å into the amorphous Al₂O₃ from interface 2", "bonds_angstrom": {"Al187": 1.761, "Al172": 1.837, "Al206": 1.9}, "bond_angles_degrees": [91, 126, 139], "iao_charge": -0.92, "O 1s shift, eV": {"HSE06": -0.66, "r²SCAN": -0.67, "PBEsol": -0.62}, "parts_of_PBEsol's_shift_eV": {"initial_state": -0.39}}, {"atom": "O194", "place": "4.1 Å into the amorphous Al₂O₃ from interface 2", "bonds_angstrom": {"Al218": 1.803, "Al206": 1.826, "Al221": 1.974}, "bond_angles_degrees": [105, 114, 117], "iao_charge": -0.89, "O 1s shift, eV": {"HSE06": -0.28, "r²SCAN": -0.28, "PBEsol": -0.27}, "parts_of_PBEsol's_shift_eV": {"initial_state": 0.09, "final_state": -0.36}}], "with_the_defect": [{"charge": "+2", "net_spin_moment_mu_B": 0, "Fermi levels at which our DFT code's HSE06 has it lowest of the charges that stayed at the defect, in eV over the valence edge of In₀.₅Ga₀.₅As where that layer comes nearest, in a gap of 0.52 eV": [0.0, 0.52], "place": "5.8 Å into the amorphous Al₂O₃ from interface 2", "new_bonds_angstrom": {"O185–Al222": 2.13, "Al208–O239": 2.15, "Al218–O228": 2.02, "Al218–O254": 1.92, "Al222–O243": 1.95}, "broken_bonds_angstrom": {"O132–Al152": 2.95, "O132–Al244": 2.96, "Al188–O203": 2.6}, "atoms_with_a_hole": [{"atom": "Al222", "which": "3.5 Å from the defect's centre", "place": "5.2 Å into the amorphous Al₂O₃ from interface 2", "bonds_angstrom": {"O215": 1.743, "O230": 1.753, "O198": 1.756, "O243": 1.952, "O185": 2.128}, "iao_charge": 1.33, "Al 2p shift, eV": {"HSE06": 0.51, "r²SCAN": 0.49, "PBEsol": 0.41}, "parts_of_PBEsol's_shift_eV": {"initial_state": 0.43, "final_state": -0.02}, "change_eV": {"HSE06": 0.77, "r²SCAN": 0.75, "PBEsol": 0.63}, "parts_of_PBEsol's_change_eV": {"initial_state": 0.74, "final_state": -0.11}}, {"atom": "O243", "which": "5.2 Å from the defect's centre", "place": "5.2 Å into the amorphous Al₂O₃ from interface 2", "bonds_angstrom": {"Al244": 1.862, "Al222": 1.952, "Al199": 1.967, "Al142": 2.051}, "iao_charge": -0.85, "O 1s shift, eV": {"HSE06": 1.59, "r²SCAN": 1.55, "PBEsol": 1.42}, "parts_of_PBEsol's_shift_eV": {"initial_state": 1.77, "final_state": -0.35}, "change_eV": {"HSE06": 1.81, "r²SCAN": 1.76, "PBEsol": 1.65}, "parts_of_PBEsol's_change_eV": {"initial_state": 1.79, "final_state": -0.14}}, {"atom": "O254", "which": "3.9 Å from the defect's centre", "place": "3.2 Å into the amorphous Al₂O₃ from interface 2", "bonds_angstrom": {"Al187": 1.815, "Al218": 1.92, "Al172": 1.965, "Al206": 1.992}, "iao_charge": -0.89, "O 1s shift, eV": {"HSE06": 0.8, "r²SCAN": 0.76, "PBEsol": 0.72}, "parts_of_PBEsol's_shift_eV": {"initial_state": 0.98, "final_state": -0.26}, "change_eV": {"HSE06": 1.45, "r²SCAN": 1.43, "PBEsol": 1.34}, "parts_of_PBEsol's_change_eV": {"initial_state": 1.37, "final_state": -0.03}}, {"atom": "O194", "which": "2.8 Å from the defect's centre", "place": "4.1 Å into the amorphous Al₂O₃ from interface 2", "bonds_angstrom": {"Al206": 1.784, "Al221": 1.854, "Al218": 1.908}, "bond_angles_degrees": [92, 100, 122], "iao_charge": -0.9, "O 1s shift, eV": {"HSE06": -0.05, "r²SCAN": -0.08, "PBEsol": -0.09}, "parts_of_PBEsol's_shift_eV": {"initial_state": 0.21, "final_state": -0.3}, "change_eV": {"HSE06": 0.24, "r²SCAN": 0.2, "PBEsol": 0.18}, "parts_of_PBEsol's_change_eV": {"initial_state": 0.12, "final_state": 0.06}}], "near_atoms_angstrom": {"Al218": [-1.24, -1.23, 1.13], "O240": [2.17, 0.09, 1.15], "O132": [-1.26, -2.14, -0.36], "Al208": [2.41, -0.67, -0.44], "O228": [-0.47, -0.06, 2.59], "O189": [1.37, -1.81, -1.51], "O194": [0.33, -2.17, 1.67], "Al221": [1.27, -0.8, 2.48], "O250": [2.23, 0.44, -1.83], "O214": [-2.86, -0.39, 0.99], "O230": [-0.11, 2.94, -1.04], "O198": [-1.73, 2.49, 1.18], "Al222": [-0.34, 3.42, 0.64], "O215": [0.54, 2.87, 2.04], "Al174": [2.13, -0.98, -2.99], "O204": [3.27, -2.14, 0.16], "O254": [-2.12, -2.03, 2.64], "O243": [-1.5, 4.98, 0.58]}, "PBEsol's initial-state changes of the near atoms' lines, with no hole, eV": {"Al218 2p": 0.63, "O240 1s": 0.98, "O132 1s": -0.72, "Al208 2p": 0.69, "O228 1s": 1.32, "O189 1s": 0.74, "O194 1s": 0.12, "Al221 2p": 0.52, "O250 1s": 0.64, "O214 1s": 0.18, "O230 1s": 0.36, "O198 1s": 0.46, "Al222 2p": 0.74, "O215 1s": 0.59, "Al174 2p": 0.62, "O204 1s": 0.92, "O254 1s": 1.37}}, {"charge": "0", "net_spin_moment_mu_B": 0, "Fermi levels at which our DFT code's HSE06 has it lowest of the charges that stayed at the defect, in eV over the valence edge of In₀.₅Ga₀.₅As where that layer comes nearest, in a gap of 0.52 eV": "none", "place": "5.8 Å into the amorphous Al₂O₃ from interface 2", "new_bonds_angstrom": {"Al208–O239": 2.14, "Al218–Al222": 2.69, "Al220–O228": 2.08}, "broken_bonds_angstrom": {"O132–Al244": 2.54}, "atoms_with_a_hole": [{"atom": "Al222", "which": "1.6 Å from the defect's centre", "place": "5.4 Å into the amorphous Al₂O₃ from interface 2", "bonds_angstrom": {"O198": 1.788, "O230": 1.814, "O215": 1.86, "Al218": 2.689}, "iao_charge": 0.92, "Al 2p shift, eV": {"HSE06": -1.12, "r²SCAN": -1.17, "PBEsol": -0.98}, "parts_of_PBEsol's_shift_eV": {"initial_state": -0.51, "final_state": -0.47}, "change_eV": {"HSE06": -0.87, "r²SCAN": -0.9, "PBEsol": -0.77}, "parts_of_PBEsol's_change_eV": {"initial_state": -0.2, "final_state": -0.57}, "size_check_eV": -0.07}, {"atom": "O243", "which": "5.5 Å from the defect's centre", "place": "5.2 Å into the amorphous Al₂O₃ from interface 2", "bonds_angstrom": {"Al244": 1.773, "Al199": 1.815, "Al142": 1.92}, "bond_angles_degrees": [92, 115, 149], "iao_charge": -0.9, "O 1s shift, eV": {"HSE06": 0.01, "r²SCAN": 0.02, "PBEsol": -0.01}, "parts_of_PBEsol's_shift_eV": {"initial_state": 0.17, "final_state": -0.18}, "parts_of_PBEsol's_change_eV": {"initial_state": 0.19, "final_state": 0.03}, "size_check_eV": -0.25}, {"atom": "O254", "which": "4.1 Å from the defect's centre", "place": "2.8 Å into the amorphous Al₂O₃ from interface 2", "bonds_angstrom": {"Al187": 1.761, "Al172": 1.831, "Al206": 1.902}, "bond_angles_degrees": [92, 130, 135], "iao_charge": -0.91, "O 1s shift, eV": {"HSE06": -0.61, "r²SCAN": -0.62, "PBEsol": -0.57}, "parts_of_PBEsol's_shift_eV": {"initial_state": -0.34}, "change_eV": {"HSE06": 0.05, "r²SCAN": 0.05, "PBEsol": 0.05}, "parts_of_PBEsol's_change_eV": {"initial_state": 0.05, "final_state": 0.0}, "size_check_eV": -0.04}, {"atom": "O194", "which": "2.6 Å from the defect's centre", "place": "4.1 Å into the amorphous Al₂O₃ from interface 2", "bonds_angstrom": {"Al206": 1.83, "Al218": 1.86, "Al221": 1.897}, "bond_angles_degrees": [111, 116, 116], "iao_charge": -0.88, "O 1s shift, eV": {"HSE06": -0.3, "r²SCAN": -0.29, "PBEsol": -0.27}, "parts_of_PBEsol's_shift_eV": {"initial_state": 0.19, "final_state": -0.46}, "change_eV": {"HSE06": -0.01, "r²SCAN": -0.01, "PBEsol": 0.0}, "parts_of_PBEsol's_change_eV": {"initial_state": 0.1, "final_state": -0.1}, "size_check_eV": -0.06}], "near_atoms_angstrom": {"Al218": [-0.81, -1.1, 0.39], "Al222": [-0.37, 1.55, 0.43], "O194": [0.26, -1.95, 1.66], "Al208": [2.49, -0.65, -0.36], "O240": [2.31, 0.07, 1.25], "O189": [1.43, -1.76, -1.42], "O132": [-0.93, -2.54, -0.74], "O230": [-0.2, 2.62, -1.03], "O214": [-2.6, -0.8, 0.8], "O250": [2.26, 0.46, -1.75], "O215": [0.55, 2.48, 1.75], "Al221": [1.43, -0.83, 2.63], "O198": [-1.8, 2.32, 1.16], "O228": [0.04, 0.19, 3.33], "Al174": [2.14, -0.96, -2.91], "Al152": [0.86, -3.43, -1.27], "Al166": [-3.92, -0.55, -0.3], "O254": [-2.09, -1.89, 3.02], "O243": [-1.75, 5.22, 0.58]}, "PBEsol's initial-state changes of the near atoms' lines, with no hole, eV": {"Al218 2p": 0.02, "Al222 2p": -0.2, "O194 1s": 0.1, "Al208 2p": 0.18, "O240 1s": 0.42, "O189 1s": 0.16, "O132 1s": 0.06, "O230 1s": -0.01, "O214 1s": -0.14, "O250 1s": 0.13, "O215 1s": 0.0, "Al221 2p": 0.05, "O198 1s": -0.07, "O228 1s": 0.46, "Al174 2p": 0.15, "Al152 2p": 0.15, "Al166 2p": -0.02}}], "agreement_of_the_functionals_on_the_changes": {"margin": 0.1, "all methods": {"on_each_atom's_sign": {"agree": 6, "disagree": 0, "too_close_to_tell": 2}, "on_each_pair's_order": {"agree": 26, "disagree": 0, "too_close_to_tell": 2}}, "r²SCAN against HSE06": {"on_each_atom's_sign": {"agree": 6, "disagree": 0, "too_close_to_tell": 2}, "on_each_pair's_order": {"agree": 26, "disagree": 0, "too_close_to_tell": 2}, "mean_difference": -0.02, "mean_absolute_difference_as_percent_of_the_mean_size": 2.9, "mean_absolute_difference_in_changes_between_atoms_as_percent_of_their_mean_size": 2.3}, "PBEsol against HSE06": {"on_each_atom's_sign": {"agree": 6, "disagree": 0, "too_close_to_tell": 2}, "on_each_pair's_order": {"agree": 26, "disagree": 0, "too_close_to_tell": 2}, "mean_difference": -0.0463, "mean_absolute_difference_as_percent_of_the_mean_size": 10.9, "mean_absolute_difference_in_changes_between_atoms_as_percent_of_their_mean_size": 10.4}}, "median minutes for one hole on 32 CPUs, with each functional starting from the last one's orbitals": {"PBEsol": 6.2, "r²SCAN": 8.5, "HSE06": 50.0}, "run_times": ["single points of the ground state in VASP, in PBEsol, then r²SCAN, then HSE06, 3 runs (261 to 262 atoms): 3,619 to 5,646 s each on 32 vCPUs (AMD EPYC).", "single points with a core hole in VASP, in PBEsol, then r²SCAN, then HSE06, 18 runs (261 to 262 atoms): 2,588 to 7,658 s each on 32 vCPUs (AMD EPYC, Intel Xeon)."]}